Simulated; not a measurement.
{"formula": "Mo2RhPd", "space_group": "P4/mmm", "property": "optical response and colour of a metal", "method": {"name": "r²SCAN", "program": "our DFT code", "known_error": "In our tests on 21 metals, its reflectance near 633 nm missed the measured one by 4 percentage points in the median, but by 19 to 28 in copper, TiN and AuAl₂, and in an earlier test by 38 in VN."}, "notes": ["The spectrum is that of independent particles, without local fields or spin–orbit coupling. The free electrons' damping isn't calculated, but taken as 0.1 eV. The transitions between bands are smeared by 0.1 eV, and their lifetimes, which would smooth peaks and dips, are left out.", "A reflectance is a flat surface's at normal incidence, and the colour is that of its mirror reflection in daylight. They and ε are means over polarisations. The film is free-standing and has that mean ε, and the sunlight is AM1.5G. The sphere is far smaller than the wavelength, and a value for a range is a mean over photon energy. The dip is the lowest clear local minimum from 390 to 750 nm, and its place is only rough.", "The lowest plasmon is taken as the first energy at which ε₁ rises through zero with an ε₂ under 2, or under 5 if that zero is sharp. The strongest peak of energy loss can lie far higher. Over 8 eV ε₁ often grazes zero, so the plasmon can be many eV wide, and another zero could have counted. Its energy hasn't been tested against measurement."], "structure": {"cell": {"a": 2.706, "c": 8.051}, "sites": [["Mo", "2g", 0, 0, 0.243], ["Rh", "1c", 0.5, 0.5, 0], ["Pd", "1d", 0.5, 0.5, 0.5]], "relaxed_in": "r²SCAN", "starting_structure": "a calculated one from the Alexandria database"}, "values": {"unscreened_plasma_energy_of_free_electrons_eV": 6.26, "least_unscreened_plasma_energy_over_polarisations_eV": 5.04, "polarisation_of_plasmon_and_onset": "across c", "lowest_plasmon_eV": 9.96, "interband_onset_eV": null, "reflectance_percent": {"450 nm": 66, "550 nm": 66, "633 nm": 67, "650 nm": 67}, "permittivity_at_633_nm": {"ε1": -7.4, "ε2": 40}, "dip_in_reflectance": {"wavelength_nm": 400, "reflectance_percent": 63}, "interband_ε2": {"0.5 eV": 98, "0.75 eV": 55, "1 eV": 54, "1.25 eV": 60, "1.5 eV": 47, "2 eV": 38, "3 eV": 23, "5 eV": 9.0}, "plasmonic_quality_−ε1/ε2_at_633_nm": 0.19, "colour_CIELAB": {"L*": 85, "a*": -1, "b*": 1, "C*": 1}, "sunlight_absorbed_by_an_opaque_piece_percent": 31, "daylight_through_a_10_nm_film_percent": 10, "width_of_hyperbolic_range_eV": 0.0, "absorption_of_a_small_sphere_in_water_um2_per_um3": {"400 to 700 nm": 8.2, "700 to 1350 nm": 2.8}, "mean_interband_ε2_from_800_to_2500_nm": 59}, "ground_state": {"method": "r²SCAN", "program": "our DFT code", "energy_above_hull_meV_per_atom": 61, "magnetic_order": "none"}, "repeats": [{"of": "a metal's optical spectrum", "report": ["Where the record gives no value, any figure that this repeat has for it isn't a value either.", "Optical spectrum by independent particles, in VASP with r²SCAN, on the structure that r²SCAN relaxed in our DFT code, without local fields or spin–orbit coupling. It takes from our DFT code what the highest bands add to ε₁. The free electrons' damping isn't calculated, but taken as 0.1 eV. VASP smears the transitions by 0.2 eV, against 0.1 in our DFT code, so more of the lowest ones' absorption can show at 0.5 eV.", "The free electrons' plasma energy is 6.43 eV (7.0 across c and 5.1 along c). The plasmon is given for light polarised across c, where the crystal conducts best. With the other transitions, the lowest plasmon lies at 10.01 eV, where that polarisation's ε₁ rises through zero and ε₂, with the free electrons' part, is 1.6.", "The transitions between bands give a mean ε₂ of 94 at 0.5 eV, 54 at 1 eV, 39 at 2 eV, 24 at 3 eV and 9.2 at 5 eV. For light polarised across c, their ε₂ is already over 1 at 0.3 eV, the lowest energy that is looked at, so no onset is given. A clear window, in which it stays under 1 just above the plasmon, is looked for only where the plasmon lies under 5 eV.", "At 633 nm (1.96 eV) the mean ε is −7.5 + 40i, so that −ε₁/ε₂ is 0.19, and a flat surface reflects 67%, as a mean over polarisations. By axis it reflects 70% across c and 61% along c, a contrast of 9 points.", "It reflects 66% at 450 nm, 66% at 550 nm and 67% at 650 nm, with a dip to 64% at 395 nm. In daylight that is a lightness L* of 85, with a* = 0 (red is positive and green negative) and b* = 1 (yellow is positive and blue negative), for a chroma of 1.", "An opaque piece absorbs 30% of sunlight (AM1.5G), and a free film 10 nm thick, with its ε averaged over directions, would pass 10% of daylight.", "A sphere of it in water, far smaller than the wavelength, has a cross-section for absorption, in μm² for each μm³, of 8.1 from 400 to 700 nm and 2.8 from 700 to 1350 nm, as means over photon energy. It has no strong, clear peak between 0.5 and 5 eV, but rises to 45 by 5 eV. The sphere's plasmon needs ε₁ near −3.5 and a small ε₂.", "From 800 to 2500 nm the transitions between bands give a mean ε₂ of 60. Within that range their ε₂ is 94 at 0.5 eV, 60 at 0.75 eV, 54 at 1 eV, 57 at 1.25 eV and 48 at 1.5 eV.", "From 2.11 eV to 2.41 eV, ε₁ is negative for one polarisation and positive for another. But to count as hyperbolic it has to be larger in size than ε₂ in both, and no such range is 0.05 eV wide. Within that stretch it comes nearest at 2.26 eV, where ε is −14 + 39i across c and 0.64 + 29i along c.", "These values are from the mean of the spectra on several k-meshes, whose plasma energies are 6.2, 6.5 and 6.6 eV."]}], "notes_on_the_results": {"notes": ["The free electrons' plasma energy is 6.26 eV (6.8 across c and 5.0 along c). The plasmon is given for light polarised across c, where the crystal conducts best. With the transitions between bands, the lowest plasmon lies at 9.96 eV, where that polarisation's ε₁ rises through zero and ε₂, with the free electrons' part, is 1.6.", "For light polarised across c, the ε₂ of the transitions between bands is already over 1 at 0.3 eV, the lowest energy that is looked at, so no onset is given. A clear window, in which it stays under 1 just above the plasmon, is looked for only where the plasmon lies under 5 eV.", "At 633 nm, depending on the polarisation, it reflects 69% across c and 62% along c, a contrast of 8 points by the unrounded values.", "The absorption of a small sphere of it in water has no strong, clear peak between 0.5 and 5 eV, but rises to 45 μm² per μm³ by 5 eV. The sphere's plasmon needs ε₁ near −3.5 and a small ε₂.", "From 2.13 eV to 2.38 eV, ε₁ is negative for one polarisation and positive for another. But to count as hyperbolic it has to be larger in size than ε₂ in both, and no such range is 0.05 eV wide. Within that stretch it comes nearest at 2.24 eV, where ε is −13 + 41i across c and 1.4 + 29i along c."]}, "run_times": {"this_property": ["Our DFT code, r²SCAN single point with independent-particle optics (4 atoms, 968 k-points, 484-point k-mesh for the optics, 73 bands, k·p interpolation between the k-points): 51 s on 4 vCPUs (AMD EPYC)."]}}